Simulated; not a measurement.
{"formula": "BaAu4", "space_group": "I4/mmm", "property": "relaxed structure and formation energy", "method": {"name": "r²SCAN", "program": "our DFT code", "known_error": "On alloys and other crystals with few anions or none in our tests, it missed measured formation enthalpies by 0.05 eV per atom and volumes by 1.5% on average. Its competing phases and elements may have used any of our builds. Put on one zero, their energies agreed within 0.13 meV per atom in nine of ten, but about one magnetic run in fifty ended in another state."}, "notes": ["A learned potential took the relaxation's first steps, and DFT finished it. No distortion of lower symmetry was looked for, except any that an order of spins or orbitals brings, so the crystal may be unstable against one.", "The values with spin–orbit coupling rest on a further run, with no atom moved. All the others leave it out. In our tests on six compounds, our DFT code and VASP differed by 0.01 eV per atom on average in the coupling's effect on the formation energy.", "The hull is built from a list of measured and predicted phases of these elements, in the same method. Most of those were relaxed by a learned potential and then loosely by DFT, which in a few left the potential's cell as it was.", "In our tests the cohesive energies of 22 transition metals missed by 0.4 eV per atom on average, and a compound carries its elements' errors in proportion.", "The states at the Fermi level are averaged over about 0.1 eV.", "A label such as Au1 counts that element's sites, in the structure's order.", "The formation energy is relative to bcc Ba and fcc Au.", "Our list of phases has no other structure of this formula, so none was compared."], "structure": {"cell": {"a": 4.65, "c": 11.325}, "sites": [["Ba", "2a", 0, 0, 0], ["Au", "4d", 0, 0.5, 0.25], ["Au", "4e", 0, 0, 0.3836]], "relaxed_in": "r²SCAN", "before_relaxation": {"source": "a calculated one from the Alexandria database", "space_group": "I4/mmm", "cell": {"a": 4.665, "c": 11.623}, "sites": [["Ba", "2a", 0, 0, 0], ["Au", "4d", 0, 0.5, 0.25], ["Au", "4e", 0, 0, 0.3851]]}}, "values": {"formation_energy_eV_per_atom": -0.514, "energy_above_hull_meV_per_atom": 38, "cohesive_energy_eV_per_atom": 3.66, "band_gap_eV": 0.0, "states_at_fermi_level_per_eV_per_atom": 0.18, "unenhanced_sommerfeld_coefficient_mJ_per_K2_per_mol_of_atoms": 0.42, "density_g_per_cm3": 12.55, "volume_Å3_per_atom": 24.48, "magnetic_order": "none", "formation_energy_with_spin_orbit_eV_per_atom": -0.502, "band_gap_with_spin_orbit_eV": 0.0, "states_at_fermi_level_with_spin_orbit_per_eV_per_atom": 0.19, "dimensions_of_bonding": 3, "is_polar": false, "nearest_neighbours_Å": {"Au–Au": 2.64, "Ba–Au": 3.54}, "neighbours": {"Ba": "16 Au (8 at 3.54 and 8 at 3.66 Å)", "Au1": "8 Au (4 at 2.77 and 4 at 3.29 Å) and 4 Ba at 3.66 Å [distorted cuboctahedron]", "Au2": "5 Au (1 at 2.64 and 4 at 2.77 Å) and 4 Ba at 3.54 Å"}, "lowest_mixture_of_other_formulas": [{"formula": "BaAu5", "space_group": "P6/mmm", "share_of_atoms": 0.8, "formation_energy_eV_per_atom": -0.486, "structure_is_from": "the Materials Project"}, {"formula": "BaAu2", "space_group": "P6/mmm", "share_of_atoms": 0.2, "formation_energy_eV_per_atom": -0.816, "structure_is_from": "the Materials Project"}], "energy_above_that_mixture_meV_per_atom": 38}, "notes_on_the_results": {"notes": ["The relaxed crystal is itself among the listed phases, one from Alexandria.", "No lower state came from starting with parallel spins."]}, "run_times": {"relaxation_and_ground_state": ["The learned potential PET-MAD, first guess at the structure, which DFT may not use (5 atoms): 11 s on 4 vCPUs (AMD EPYC).", "Our DFT code, r²SCAN single point, 5 runs (5 atoms): from 6 s (75 k-points, spin-polarised) to 16 s (864 k-points) on 4 vCPUs (AMD EPYC), summing to 50 s.", "Our DFT code, r²SCAN relaxation (5 atoms, 400 k-points, 5 steps): 18 s on 4 vCPUs (AMD EPYC).", "Our DFT code, r²SCAN single point with band energies (5 atoms, 400 k-points, bands at 153 k-points): 17 s on 4 vCPUs (AMD EPYC).", "Our DFT code, r²SCAN single point with density of states (5 atoms, 147 k-points, 1,176-point k-mesh for the density of states): 18 s on 4 vCPUs (AMD EPYC).", "Our DFT code, r²SCAN+SOC single point with density of states (5 atoms, 147 k-points, 1,176-point k-mesh for the density of states): 13 s on 16 vCPUs (AMD EPYC).", "Together these used 11 vCPU-minutes."]}}